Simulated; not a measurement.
{"formula": "YNi2Rh3", "space_group": "P6/mmm", "property": "plasma frequency and Fermi velocity", "method": {"name": "r²SCAN", "program": "The DFT code and BoltzTraP2 26.3.1", "known_error": "In our tests on 28 metals, its plasma frequencies missed the measured ones by 13% in the median and were mostly too high, most of all in the magnets Fe and FeSn, at 1.7 and 2.6 times the measured."}, "notes": ["BoltzTraP2 interpolated the bands from 1105 irreducible k-points. The sums over the Fermi surface are at 300 K, without spin–orbit coupling. The plasma frequency is Drude's, unscreened. All electrons are taken to have one mean free path λ, which isn't calculated. Correlations that make electrons heavier are left out."], "values": {"plasma_frequency_eV": 5.01, "rms_fermi_velocity_1e5_m_per_s": 4.01, "resistivity_times_mean_free_path_1e-16_ohm_m2": 8.57, "lowest_plasma_frequency_eV": 4.65, "highest_plasma_frequency_eV": 5.18, "resistivity_times_mean_free_path_along_best_axis_1e-16_ohm_m2": 8.43, "resistivity_times_mean_free_path_along_worst_axis_1e-16_ohm_m2": 8.64}, "structure": {"cell": {"a": 5.155, "c": 3.994}, "sites": [["Y", "1a", 0, 0, 0], ["Ni", "2c", "1/3", "2/3", 0], ["Rh", "3g", 0.5, 0, 0.5]], "relaxed_in": "r²SCAN", "starting_structure": "a calculated one from the Alexandria database"}, "ground_state": {"method": "r²SCAN", "program": "dft", "energy_above_hull_meV_per_atom": 38, "magnetic_order": "none"}, "notes_on_the_results": {"notes": ["The plasma frequency is 5.18 eV in the ab plane and 4.65 along c, with a root mean square of 5.01. On their own k-mesh, these sums have 0.91 states per eV and atom at the Fermi level.", "The resistivity times λ is 8.64 × 10⁻¹⁶ Ω m² in the ab plane and 8.43 along c, with a harmonic mean of 8.57."]}, "run_times": {"this_property": ["r²SCAN single point with band energies, 5 runs (6 atoms, 640 k-points): from 16 s (bands at 84 k-points) to 27 s (bands at 320 k-points) on 4 vCPUs (AMD EPYC), summing to 1.9 min.", "r²SCAN single point with band energies, 2 runs (6 atoms, 640 k-points): 7 s (bands at 444 k-points) and 11 s (bands at 1,105 k-points) on 16 vCPUs (AMD EPYC).", "BoltzTraP2, band interpolation and Boltzmann transport, 4 runs (6 atoms): from 7 s (7 bands, 84 irreducible k-points) to 15 s (7 bands, 1,105 irreducible k-points) on 4 vCPUs (AMD EPYC), summing to 38 s.", "Together these used 15 vCPU-minutes."]}}